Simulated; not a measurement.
{"formula": "CaAlSi", "space_group": "P-6m2", "property": "shifts of the vibrations at Γ with pressure", "method": {"name": "harmonic modes at Γ, from force constants by perturbation theory in r²SCAN, in cells with 2% less and more volume, with the shape and atoms relaxed", "program": "The DFT code, with our own scripts for the modes and their slopes", "known_error": "In our only test on a metal, Sb, the slope was nearly twice the measured one, while in 14 insulators without moments, half of 62 measured slopes, all under 10 cm⁻¹ per GPa, were met within 0.4."}, "notes": ["A Grüneisen parameter is −d ln ν/d ln V, and a slope is that times the frequency over the bulk modulus, both at zero pressure and 0 K.", "In our tests, two codes' Grüneisen parameters differed by up to 0.15 for lines above 170 cm⁻¹, and mostly by up to 0.4 for those from 90 to 150, and none under 90 was compared. For a line near 90 cm⁻¹ that pressure softens fast, they were −5.9 and −4.4.", "In our tests on 20 non-magnetic metals in r²SCAN, 1.5 times the k-points along each axis changed the highest line's Grüneisen parameter by 3% or less in 18, and by 10 and 14% in the other two.", "The k-points can move a metal's low modes far: in our tests a denser mesh raised one by half in one metal, and made a large imaginary one real in another."], "caution": "Some of these results are doubtful; see the notes after them.", "structure": {"cell": {"a": 4.193, "c": 4.396}, "sites": [["Ca", "1a", 0, 0, 0], ["Al", "1d", "1/3", "2/3", 0.5], ["Si", "1f", "2/3", "1/3", 0.5]], "relaxed_in": "r²SCAN", "starting_structure": "a calculated one from the Materials Project"}, "values": {"highest_mode_slope_cm-1_per_GPa": 7.3, "highest_mode_gruneisen_parameter": 0.88, "least_gruneisen_parameter_of_modes_from_50_cm-1": 0.88, "modes": [{"frequency_cm-1": 122, "symmetry": "A2″", "allowed_in": "infrared", "gruneisen_parameter": 1.7, "slope_cm-1_per_GPa": 3.8, "kinetic_energy_and_motion": "Si 60%, Al 39%"}, {"frequency_cm-1": 195, "symmetry": "E′", "allowed_in": "Raman and infrared", "gruneisen_parameter": 2.0, "slope_cm-1_per_GPa": 7.1, "kinetic_energy_and_motion": "Ca 58%, Si 24%, Al 19%"}, {"frequency_cm-1": 218, "symmetry": "A2″", "allowed_in": "infrared", "gruneisen_parameter": 1.76, "slope_cm-1_per_GPa": 7.0, "kinetic_energy_and_motion": "Ca 56%, Al 33%"}, {"frequency_cm-1": 458, "symmetry": "E′", "allowed_in": "Raman and infrared", "gruneisen_parameter": 0.88, "slope_cm-1_per_GPa": 7.3, "kinetic_energy_and_motion": "Al 53%, Si 47%; stretches Al–Si"}], "bulk_modulus_GPa": 55, "percent_change_of_axes_for_1_percent_of_volume": {"a": 0.2, "c": 0.6}}, "ground_state": {"method": "r²SCAN", "program": "dft", "energy_above_hull_meV_per_atom": 0, "magnetic_order": "none"}, "notes_on_the_results": {"notes": ["If it's really a metal, free electrons largely hide the infrared lines.", "A separate calculation of its harmonic spectrum, by frozen waves, found no imaginary mode at its own wavevectors."]}, "run_times": {"this_property": ["r²SCAN relaxation in a fixed cell, 5 runs (3 atoms, 3,840 k-points, 1 step): 4 to 6 s each on 16 vCPUs (AMD EPYC), summing to 24 s.", "r²SCAN DFPT Γ-point phonons with their ground state, 3 runs (3 atoms, 3,840 k-points): 49 to 75 s each on 16 vCPUs, summing to 2.9 min.", "Together these used 53 vCPU-minutes."]}}